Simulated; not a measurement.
{"formula": "Cu2MgO4", "space_group": "P3m1", "property": "magnetic ground state among collinear orders", "method": {"name": "r²SCAN", "program": "dft", "known_error": "On oxides and halides that come out as metals without a U in our tests, it told rightly whether a magnet has a net moment or is an antiferromagnet in 25 of 44, and gave moments to 32 of 38 that have no magnetic order. Its competing phases and elements may have used any of our builds. Put on one zero, their energies agreed within 0.13 meV per atom in nine of ten, but about one magnetic run in fifty ended in another state."}, "notes": ["The moments are spins alone, and a site's is that within a sphere whose radius is about 0.4 of its atom's shortest bond.", "A label such as Cu1 counts that element's sites, in the structure's order.", "The polarisation is averaged over about 0.1 eV.", "Without a U, r²SCAN can turn an insulating oxide or halide with moments into a metal.", "r²SCAN can give a metal moments that are too large, or that the real one lacks, and can choose the wrong order."], "caution": "Some of these results are doubtful; see the notes after them.", "structure": {"cell": {"a": 5.862, "c": 14.287}, "sites": [["Cu", "1a", 0, 0, 0], ["Cu", "1a", 0, 0, 0.3801], ["Cu", "1b", "1/3", "2/3", 0.6681], ["Cu", "3d", 0.1671, 0.8329, 0.2137], ["Cu", "3d", 0.5009, 0.4991, 0.8808], ["Cu", "3d", 0.8339, 0.1661, 0.548], ["Mg", "1a", 0, 0, 0.7618], ["Mg", "1b", "1/3", "2/3", 0.0504], ["Mg", "1b", "1/3", "2/3", 0.4259], ["Mg", "1c", "2/3", "1/3", 0.0941], ["Mg", "1c", "2/3", "1/3", 0.3361], ["Mg", "1c", "2/3", "1/3", 0.7159], ["O", "1a", 0, 0, 0.1347], ["O", "1a", 0, 0, 0.6216], ["O", "1b", "1/3", "2/3", 0.2882], ["O", "1b", "1/3", "2/3", 0.8038], ["O", "1c", "2/3", "1/3", 0.4752], ["O", "1c", "2/3", "1/3", 0.9547], ["O", "3d", 0.1503, 0.8497, 0.4687], ["O", "3d", 0.1781, 0.8219, 0.9574], ["O", "3d", 0.4876, 0.5124, 0.1392], ["O", "3d", 0.5105, 0.4895, 0.6245], ["O", "3d", 0.8195, 0.1805, 0.8056], ["O", "3d", 0.85, 0.15, 0.2936]], "relaxed_in": "r²SCAN", "starting_structure": "a calculated one from the Materials Project"}, "values": {"magnetic_order": "ferrimagnetic", "kind_of_order_is_decided_in_this_method": false, "net_moment_μB_per_formula_unit": 2.67, "magnetisation_T": 0.44, "site_moments_μB": {"Cu1": -0.63, "Cu2": 1.04, "Cu3": -0.54, "Cu4": 1.0, "Cu5": 0.88, "Cu6": 0.94, "O1": 0.25, "O2": 0.48, "O3": 0.49, "O4": 0.24, "O5": 0.43, "O6": 0.52, "O7": 0.43, "O9": 0.33, "O10": 0.11, "O11": 0.32, "O12": 0.4}, "spin_polarisation_at_fermi_level_percent": 100, "whole_band_gap_of_the_insulating_spin_eV": 0.7, "list_of_orders": [{"order": "the ground state's order (spins opposed in none of the Cu2–Cu4 pairs at 2.92 Å, none of the Cu2–Cu6 pairs at 2.93 Å, all of the Cu1–Cu5 pairs at 3.39 Å, all of the Cu3–Cu6 pairs at 3.40 Å and all of the Cu1–Cu4 pairs at 3.49 Å)", "energy_meV_per_magnetic_atom": 0}, {"order": "spins opposed in none of the Cu2–Cu4 pairs at 2.92 Å, none of the Cu2–Cu6 pairs at 2.93 Å, all of the Cu1–Cu5 pairs at 3.39 Å, all of the Cu3–Cu6 pairs at 3.40 Å and none of the Cu1–Cu4 pairs at 3.49 Å", "energy_meV_per_magnetic_atom": 1.2}, {"order": "spins opposed in all of the Cu2–Cu4 pairs at 2.92 Å, none of the Cu2–Cu6 pairs at 2.93 Å, all of the Cu1–Cu5 pairs at 3.39 Å, all of the Cu3–Cu6 pairs at 3.40 Å and all of the Cu1–Cu4 pairs at 3.49 Å", "energy_meV_per_magnetic_atom": 2.3}]}, "ground_state": {"method": "r²SCAN", "program": "dft", "energy_above_hull_meV_per_atom": 60}, "notes_on_the_results": {"notes": ["By their coarse meshes of k-points, the list's energies can be several meV off.", "Another structure of this formula, one from the Materials Project in space group I4_1/a, lies 49 meV per atom below the crystal.", "The magnetic order is undecided, since the lowest states are too close to rank with confidence. One of them has a net moment of 0.4 μB per formula unit, and the values are for another. Spins are parallel out to 2.95 Å, and opposed in all of the Cu1–Cu5 pairs at 3.39 Å and in all of the Cu3–Cu6 pairs at 3.40 Å.", "This is the lowest state found from 59 collinear starts. The list's distances and energies, per Cu, are from rougher runs with fewer k-points, on the structure relaxed from parallel spins. Some spins of a parallel start turned over by themselves, so there is no relaxed parallel state to compare with. The list leaves out further states, from +4.5 up.", "It is a half-metal, with its gap in the minority spin."]}}